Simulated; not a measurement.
{"material": "amorphous SiO₂/largely crystalline HfO₂ with an oxide layer of 50% Ce and 50% Sr", "family": "dipole layers between amorphous silica and largely crystalline hafnia", "design": {"dopant": "Sr", "codopant": "Ce", "share": 50}, "added_cations_1e14_per_cm2": {"Ce": 3.63, "Sr": 3.63}, "method": "Learned potentials made this structure. NEP89 quenched the two films, and PET-MAD relaxed them, and then, with every mass set to 25 u, melted the middle of the stack at 5000 K, held it at 3200 K for 4.5 ps, cooled it to 1400 K in 9 ps and then to 100 K, and relaxed it. r²SCAN at 500 eV (PAW, Γ point, dipole correction) then relaxed it for up to 12 steps, towards 0.12 eV/Å. Atoms tagged 0 stayed where the potentials put them, and those tagged 2 moved as one body. The undoped stacks' and crystalline oxides' values were calculated beforehand in the DFT code, with the same PAW files. A threshold shift is the vacuum step of a blank, which is the same stack with a layer of HfO₂, less this stack's.", "check_against_measurements": "This method missed its check: for six elements, differences between mean shifts were 0.32 V off, where 0.25 was allowed and predicting no change gives 0.44. That supports a large change's direction, and not its size. The other quantities are unchecked. No measured shift was compared for Ce. Measured with Sr alone, in other stacks: the most negative of five caps of unknown dose (Kirsch et al., Applied Physics Letters, 2008), whose shifts were 0.25 to 0.6 V in size (Sivasubramani et al., VLSI Symposium 2007).", "limits": "There is no silicon channel, gate metal or fixed charge, and the layer was put at the interface by hand. The potentials have no explicit long-range electrostatics. PET-MAD's energies favour large dipoles more than r²SCAN's do, so it probably exaggerates differences between layers. The slab's free faces can set its gap. The melt's height is fixed by an assumed volume for each oxide, which the added thickness mostly repeats.", "note": "This is one small glass. Its step scatters from glass to glass by 0.6 to 1.2 V, depending on the layer, so only the mean of many is a prediction. A state's shares are as the DFT code divides it among the atoms, and another division would give other shares.", "zero_of_the_shifts": "The blank only adds HfO₂ to HfO₂, which should shift nothing, yet its vacuum step lies 0.26 ± 0.05 V from that of the stack with no layer, for an unknown cause. So the zero of these shifts is unsure by about that much, and those from the blank were mostly more negative than the measured ones.", "threshold_shift_of_all_cells_V": {"mean": -0.709, "standard_error": 0.071, "cells": 123, "mean_from_the_stack_with_no_layer": -0.44}, "r2SCAN": {"vacuum_step_hafnia_less_silica_eV": -0.579, "slab_gap_eV": 1.232, "highest_filled_state_shares": {"O": 0.81, "Si": 0.02, "Hf": 0.0, "Sr": 0.01, "Ce": 0.16}, "lowest_empty_state_shares": {"O": 0.04, "Si": 0.0, "Hf": 0.0, "Sr": 0.0, "Ce": 0.96}, "threshold_shift_V": -1.029, "largest_force_left_eV_per_angstrom": 0.199, "dopants": {"Ce": {"effective_coordination_number": 4.16, "oxygen_bond_angstrom": 2.158, "share_of_its_oxygens_on_Si": 0.21, "share_of_its_oxygens_on_Hf": 0.68}, "Sr": {"effective_coordination_number": 4.82, "oxygen_bond_angstrom": 2.525, "share_of_its_oxygens_on_Si": 0.56, "share_of_its_oxygens_on_Hf": 0.44}}, "Si_O_Si_bridges": 42, "oxygens_on_one_Si": 12, "O_O_bonds": 0}, "structure_from_the_learned_potentials": {"cell_angstrom": [10.5, 10.5, 29.0], "elements": "O O O Si O Si O Si O O O Si Si O Si O Si O O Si O O O Si Si O O O Si Si O Si O Si O Si O Si O Si O O Si O Si O O O O Si O O O O O O O O O O Si O Si O Si O O O O O Si O Hf Hf O Hf O O O O O O Hf O Hf Hf O Hf O Hf O O O O O Hf Hf Hf O O Hf O Hf O O O O Hf Hf O O O Hf O O O Hf O O Hf O O O Hf O O O O O O Hf O Hf O O O Hf O O Hf O O Hf O O O O Sr O O O Ce Ce Ce O O O O O Sr Sr Sr Ce O", "tags": "11101001101000111110100100000011100101010110010010110101001111001000111022211212212212111122111211121212112121212212112221222121211121221212122111111111111111111111", "positions_angstrom": [[1.071, 5.137, 11.884], [2.19, 9.152, 14.497], [4.725, 0.394, 9.729], [3.048, 6.274, 8.329], [6.486, 8.392, 9.743], [3.704, 4.766, 5.864], [3.866, 1.414, 7.374], [4.666, 0.104, 13.422], [9.602, 9.206, 18.107], [5.513, 8.206, 5.249], [3.03, 6.873, 12.139], [8.765, 9.824, 6.182], [5.03, 0.634, 8.191], [2.208, 0.648, 5.425], [3.505, 0.331, 10.781], [6.35, 7.766, 12.32], [5.67, 7.278, 8.883], [8.1, 6.571, 10.737], [8.842, 1.756, 9.597], [8.962, 6.721, 6.373], [0.586, 7.587, 11.216], [8.94, 5.704, 7.653], [10.147, 10.12, 5.338], [1.769, 6.46, 11.219], [7.987, 1.631, 8.168], [7.657, 6.452, 5.402], [0.04, 3.918, 8.81], [5.44, 9.821, 7.3], [5.764, 9.775, 5.693], [8.961, 4.293, 8.449], [3.978, 9.983, 12.074], [7.373, 7.994, 11.103], [0.893, 1.438, 8.984], [3.611, 1.467, 5.774], [2.461, 5.691, 5.261], [3.227, 2.581, 12.812], [8.666, 0.412, 7.372], [9.849, 9.222, 16.462], [1.766, 6.825, 7.508], [1.05, 10.313, 8.978], [6.324, 6.992, 7.447], [7.98, 4.252, 9.733], [0.444, 3.773, 12.437], [6.371, 1.542, 8.241], [6.106, 6.777, 5.841], [3.222, 1.867, 11.324], [8.414, 3.063, 7.519], [5.112, 5.533, 5.438], [2.355, 10.09, 9.924], [1.471, 6.856, 5.899], [8.616, 8.946, 11.454], [10.337, 9.532, 9.657], [4.819, 0.511, 5.097], [9.696, 3.976, 13.391], [8.879, 8.308, 6.778], [2.233, 6.033, 15.289], [3.632, 4.993, 7.484], [3.628, 3.132, 5.452], [2.399, 5.949, 9.788], [8.548, 9.109, 15.508], [10.262, 9.031, 11.22], [10.478, 2.762, 11.224], [1.202, 9.896, 5.844], [1.726, 8.403, 5.364], [7.104, 5.312, 10.582], [1.096, 9.805, 7.448], [4.09, 7.516, 8.528], [7.354, 10.024, 5.365], [5.763, 5.895, 9.801], [1.643, 2.899, 13.189], [10.373, 2.469, 9.643], [10.402, 6.494, 5.631], [4.175, 9.329, 23.469], [9.432, 9.324, 23.481], [5.322, 0.576, 23.903], [5.76, 0.6, 18.411], [9.667, 2.189, 18.164], [0.396, 2.324, 22.084], [1.788, 0.602, 20.179], [5.647, 5.828, 22.084], [5.318, 4.078, 23.898], [1.774, 7.527, 20.214], [4.171, 5.825, 23.468], [8.178, 2.324, 21.898], [3.15, 2.351, 19.692], [1.513, 0.576, 22.366], [4.29, 0.582, 19.881], [0.49, 7.498, 18.594], [4.076, 3.878, 13.17], [5.832, 4.05, 18.54], [0.399, 9.326, 22.086], [8.173, 5.827, 21.897], [9.594, 0.487, 19.976], [10.067, 3.971, 16.446], [1.714, 2.326, 18.188], [1.508, 7.574, 22.362], [7.076, 10.379, 14.853], [8.463, 2.257, 19.862], [7.038, 7.588, 20.235], [2.882, 0.58, 23.841], [8.339, 9.308, 19.811], [0.075, 7.57, 23.896], [3.12, 5.738, 19.708], [5.318, 7.576, 23.899], [9.752, 5.902, 18.232], [7.011, 0.564, 20.212], [8.136, 0.576, 23.859], [3.156, 9.349, 19.708], [4.172, 2.325, 23.47], [4.462, 5.614, 17.966], [2.921, 5.822, 21.879], [7.005, 9.375, 18.282], [1.509, 4.074, 22.363], [2.927, 9.337, 21.881], [0.103, 0.168, 16.394], [5.653, 9.329, 22.089], [0.531, 0.608, 18.489], [9.548, 4.038, 19.911], [2.878, 4.077, 23.837], [9.43, 2.321, 23.48], [0.393, 5.823, 22.08], [9.56, 7.617, 20.06], [8.133, 7.576, 23.854], [6.763, 4.076, 22.38], [0.075, 4.073, 23.898], [7.04, 4.079, 20.254], [2.925, 2.324, 21.88], [3.605, 1.339, 13.851], [2.879, 7.578, 23.831], [4.448, 9.401, 17.971], [8.423, 5.837, 19.801], [7.109, 2.333, 18.394], [9.427, 5.822, 23.48], [1.771, 4.061, 20.162], [8.132, 4.075, 23.854], [8.182, 9.334, 21.898], [0.361, 4.08, 18.351], [0.079, 0.573, 23.901], [4.239, 7.541, 19.827], [6.767, 0.577, 22.383], [0.305, 7.899, 16.379], [5.652, 2.326, 22.09], [6.762, 7.577, 22.381], [4.862, 6.458, 14.772], [1.733, 5.796, 18.211], [7.06, 5.787, 18.316], [8.357, 1.406, 14.512], [4.015, 4.297, 15.763], [0.282, 10.092, 12.249], [1.705, 9.307, 18.303], [6.487, 3.891, 16.431], [8.207, 2.731, 16.315], [3.012, 7.87, 15.58], [5.754, 7.554, 18.298], [6.144, 0.757, 13.125], [6.524, 0.818, 16.42], [4.557, 2.391, 18.083], [6.616, 4.614, 11.931], [5.061, 9.587, 14.614], [0.892, 0.639, 14.15], [7.88, 2.441, 12.28], [10.38, 5.848, 15.04], [4.929, 6.119, 12.798], [4.315, 4.068, 19.988]]}, "structure_after_r2SCAN": {"cell_angstrom": [10.5, 10.5, 29.0], "elements": "O O O Si O Si O Si O O O Si Si O Si O Si O O Si O O O Si Si O O O Si Si O Si O Si O Si O Si O Si O O Si O Si O O O O Si O O O O O O O O O O Si O Si O Si O O O O O Si O Hf Hf O Hf O O O O O O Hf O Hf Hf O Hf O Hf O O O O O Hf Hf Hf O O Hf O Hf O O O O Hf Hf O O O Hf O O O Hf O O Hf O O O Hf O O O O O O Hf O Hf O O O Hf O O Hf O O Hf O O O O Sr O O O Ce Ce Ce O O O O O Sr Sr Sr Ce O", "tags": "11101001101000111110100100000011100101010110010010110101001111001000111022211212212212111122111211121212112121212212112221222121211121221212122111111111111111111111", "positions_angstrom": [[1.011, 5.053, 11.847], [2.038, 9.172, 14.611], [4.73, 0.346, 9.723], [3.048, 6.274, 8.329], [6.453, 8.297, 9.881], [3.704, 4.766, 5.864], [3.866, 1.414, 7.374], [4.476, -0.127, 13.339], [9.381, 8.105, 17.739], [5.513, 8.206, 5.249], [3.085, 6.683, 12.187], [8.765, 9.824, 6.182], [5.03, 0.634, 8.191], [2.208, 0.648, 5.425], [3.448, 0.256, 10.708], [6.506, 7.924, 12.604], [5.669, 7.236, 8.908], [8.01, 6.495, 10.94], [8.844, 1.758, 9.595], [8.962, 6.721, 6.373], [0.668, 7.558, 11.221], [8.94, 5.704, 7.653], [10.147, 10.12, 5.338], [1.792, 6.373, 11.245], [7.987, 1.631, 8.168], [7.657, 6.452, 5.402], [0.04, 3.918, 8.81], [5.44, 9.821, 7.3], [5.764, 9.775, 5.693], [8.961, 4.293, 8.449], [3.758, 9.834, 11.978], [7.389, 7.966, 11.24], [0.843, 1.405, 8.794], [3.611, 1.467, 5.774], [2.461, 5.691, 5.261], [3.186, 2.44, 12.733], [8.666, 0.412, 7.372], [9.597, 8.286, 16.086], [1.766, 6.825, 7.508], [0.998, 10.295, 8.948], [6.324, 6.992, 7.447], [7.996, 4.262, 9.746], [0.455, 3.61, 12.294], [6.371, 1.542, 8.241], [6.106, 6.777, 5.841], [3.171, 1.787, 11.242], [8.414, 3.063, 7.519], [5.112, 5.533, 5.438], [2.338, 10.061, 9.797], [1.471, 6.856, 5.899], [8.678, 8.893, 11.488], [10.315, 9.5, 9.658], [4.819, 0.511, 5.097], [9.61, 3.622, 13.136], [8.879, 8.308, 6.778], [2.41, 5.674, 15.016], [3.632, 4.993, 7.484], [3.628, 3.132, 5.452], [2.42, 5.92, 9.792], [8.358, 8.199, 15.073], [10.328, 8.997, 11.229], [10.755, 2.572, 11.081], [1.202, 9.896, 5.844], [1.726, 8.403, 5.364], [7.05, 5.24, 10.622], [1.096, 9.805, 7.448], [4.09, 7.516, 8.528], [7.354, 10.024, 5.365], [5.77, 5.822, 9.759], [1.644, 2.854, 13.196], [10.404, 2.43, 9.545], [10.402, 6.494, 5.631], [3.989, 8.209, 23.098], [9.246, 8.204, 23.11], [5.136, -0.544, 23.532], [5.607, -0.499, 17.999], [9.511, 1.15, 17.9], [0.21, 1.204, 21.714], [1.619, -0.533, 19.826], [5.462, 4.708, 21.713], [5.132, 2.958, 23.528], [1.582, 6.42, 19.816], [3.985, 4.705, 23.098], [7.992, 1.204, 21.528], [3.0, 1.222, 19.338], [1.327, -0.544, 21.996], [4.137, -0.558, 19.5], [0.294, 6.429, 18.214], [4.098, 3.712, 13.036], [5.647, 2.935, 18.213], [0.213, 8.206, 21.715], [7.987, 4.707, 21.527], [9.395, -0.629, 19.639], [10.163, 2.709, 16.049], [1.556, 1.197, 17.857], [1.322, 6.454, 21.992], [6.954, 9.492, 14.276], [8.274, 1.172, 19.528], [6.859, 6.472, 19.842], [2.696, -0.54, 23.471], [8.114, 8.191, 19.442], [-0.111, 6.45, 23.526], [2.945, 4.651, 19.344], [5.132, 6.456, 23.529], [9.594, 4.809, 17.774], [6.825, -0.548, 19.826], [7.95, -0.544, 23.489], [2.997, 8.247, 19.338], [3.986, 1.205, 23.1], [4.306, 4.51, 17.694], [2.735, 4.702, 21.509], [6.788, 8.254, 17.906], [1.323, 2.954, 21.993], [2.741, 8.217, 21.511], [-0.238, -0.732, 16.14], [5.467, 8.209, 21.719], [0.318, -0.466, 18.185], [9.36, 2.988, 19.561], [2.692, 2.957, 23.467], [9.244, 1.201, 23.11], [0.207, 4.703, 21.71], [9.394, 6.507, 19.671], [7.947, 6.456, 23.484], [6.577, 2.956, 22.01], [-0.111, 2.953, 23.528], [6.86, 2.969, 19.897], [2.739, 1.204, 21.51], [3.545, 1.21, 13.797], [2.693, 6.458, 23.461], [4.232, 8.335, 17.501], [8.242, 4.754, 19.418], [6.93, 1.24, 18.054], [9.241, 4.702, 23.109], [1.588, 2.961, 19.781], [7.946, 2.955, 23.484], [7.996, 8.214, 21.528], [0.229, 2.955, 18.042], [-0.107, -0.547, 23.531], [4.057, 6.465, 19.386], [6.581, -0.543, 22.013], [0.158, 7.047, 15.971], [5.466, 1.206, 21.72], [6.576, 6.457, 22.01], [5.114, 6.044, 15.02], [1.575, 4.691, 17.787], [6.893, 4.668, 17.94], [8.296, 0.591, 14.16], [3.816, 3.689, 15.525], [0.376, 10.095, 12.199], [1.553, 8.222, 17.886], [6.278, 2.817, 16.11], [8.018, 1.635, 16.048], [2.695, 7.668, 15.512], [5.574, 6.436, 17.786], [5.97, 0.434, 12.981], [6.584, -0.259, 16.06], [4.397, 1.27, 17.753], [6.523, 4.517, 11.941], [4.8, 9.178, 14.368], [0.615, 0.571, 14.266], [7.732, 2.134, 12.198], [10.542, 4.856, 15.077], [4.927, 5.955, 13.05], [4.123, 2.954, 19.653]]}, "run_times": ["melt and quench of 2 cells with the learned potential PET-MAD, 64 runs (164 atoms): 2,319 to 6,924 s each on 4 vCPUs (AMD EPYC, Intel Xeon).", "r²SCAN relaxation, 128 runs (164 atoms): 512 to 8,379 s each on 16 vCPUs (AMD EPYC, Intel Xeon).", "HSE06 single point, 4 runs (164 atoms): 915 to 1,430 s each on 16 vCPUs (Intel Xeon)."]}